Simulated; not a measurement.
{"step": "Ti(N(CH3)2)* → Ti(CH3NCH2)* + H*", "face": "C54-TiSi₂(131)", "about": "Part of a network of reactions for the thermal atomic layer deposition of TiSi2 on itself. The slab was cut from the crystal at rev-vdW-DF2's lattice (a = 4.805, b = 8.267, c = 8.541 Å), and is 7.5 Å thick, with its lowest 50% of atoms held and Si and Ti outermost. In rev-vdW-DF2 its surface energy is 10% above that of the lowest face that was tried, (111), at chemical potentials midway between those of the film's equilibria with its two neighbouring solids. In rev-vdW-DF2's tests of this slab with Cl, CO and an adatom, a finer k-mesh than the energies' moved an energy of adsorption by up to 0.01 eV (0.8%), a wider cell (where the site was the same) by 0.008 eV (0.5%), and more held layers by 0.01 eV (0.7%), where the percentages are of those energies' mean size. By rev-vdW-DF2's static energies this ending would take up more Si even at the film's Si-poor limit, so a lone fragment here binds to a face that would probably be partly covered. The film is taken to be this form of the crystal, though it may grow in another, or be amorphous.", "method": "Plane-wave PAW DFT in our DFT code. rev-vdW-DF2 made the structures and vibrations, from starts that learned potentials proposed, and r²SCAN+rVV10, optB88-vdW and RPBE are single points on those structures. optB88-vdW is close kin to rev-vdW-DF2, so their agreement shows little, and RPBE has no dispersion, so it binds large fragments too weakly. A star marks what is adsorbed. Each fragment is alone in its cell on a clean face, where a film that grows is crowded and rough. Energies are electronic, with no zero-point energy unless they say so. The slab is Ti24Si48, with its lowest 36 atoms held, in a cell of 1.11 nm² by 25 Å, with a dipole correction. Its k-mesh is 2×2 shifted for structures and 3×3 shifted for energies, which are extrapolated from a Gaussian smearing of 0.2 eV. Each energy had a search for lower electronic states. rev-vdW-DF2's also tested for a magnet, and the other methods have spin only where it found one. Wavenumbers are with the slab held still, so by the reduced mass the stretch of a bond to one of its atoms is too low, by up to about half where that atom is much the lighter. Reactants and products are each at their lowest found, and apart, from runs that aren't among those timed here. Atoms count as bonded within 1.22 times the sum of their covalent radii plus 0.1 Å, and hollows of different stacking aren't told apart.", "search": "The learned potential PET-MAD began 18 scans and 40 guesses with the bonds half made, and refined the lowest, which it also tried at 24 other places. Another learned potential climbed from 32 copies of the lowest tops. DFT tried 2 of the lowest paths, and a lower one may exist. Moves between sites and conformers are taken to be faster than the step. One calculator jumped between all these structures, which is the likely cause of any warning on its trajectory's energy.", "known_errors": ["Against 15 barriers of small molecules on Ru, Rh, Ir and NiAl, derived from measurements (three are those of functionals that match molecular beams, one of them RPBE), the mean absolute error was 0.41 eV (46% of the mean size) in rev-vdW-DF2, 0.50 (55%) in r²SCAN+rVV10, 0.35 (39%) in optB88-vdW and 0.16 (18%) in RPBE. On average rev-vdW-DF2 put the 7 from the gas 0.56 eV (77%) too low, the 5 splittings on the surface 0.29 eV (31%) too low and the 3 recombinations 0.28 eV (22%) too high. In rev-vdW-DF2, 29 differences between them of over 0.2 eV (0.87 on average) were 58% off, and 86% had the right sign. So rev-vdW-DF2 missed our pass mark (0.2 eV and 25%, with differences under 50% off and 85% right in sign). RPBE met it. Trends between faces are barely tested. No measured case had a halogen, a precursor or a large ligand, or was on Mo or a silicide.", "In all 26 whole reactions that were checked against tabulated enthalpies (of metal halides, carbonyls and RuO₄), all four methods put the way from the gaseous precursor to the film too far uphill, by a mean 1.6 to 1.9 eV a molecule (47% to 57% of the mean size). Their spread doesn't show this error, and how it's shared among the steps is unknown.", "A random 162 steps were searched again on PET-MAD alone, about three times as hard and from another seed. In rev-vdW-DF2 its top was over 0.1 eV lower (about 14% of a typical barrier) in 24, and that much higher in 11. Only 10 of the lower ones were converged saddles that lead to the products, and those were at most 0.5 eV lower.", "As a test of the program alone, VASP made r²SCAN+rVV10 single points on the same structures for 1099 steps of smaller fragments without spin. Its barriers differed from our DFT code's by a mean 0.004 eV (0.6% of their mean size), and by at most 0.03."], "outcome": "The top is a saddle that was converged on DFT's forces, with a negative curvature along its mode. DFT relaxations from its two sides gave the structures before and after it. Those could stop at 0.05 eV/Å, so either may be a shelf and no true minimum.", "top_above_the_reactants_eV": {"rev-vdW-DF2": 0.58, "r²SCAN+rVV10": 0.6, "optB88-vdW": 0.64, "RPBE": 0.63, "range": "0.06 eV, 10% of their mean size (0.06 eV without RPBE)"}, "reaction_energy_eV": {"rev-vdW-DF2": 0.27, "r²SCAN+rVV10": 0.29, "optB88-vdW": 0.28, "RPBE": 0.26, "range": "0.03 eV, 11% of their mean size (0.02 eV without RPBE)", "signs": "agree"}, "rates": {"about": "By transition-state theory, at kT/h over the highest in free energy of the top and the two sides, with no tunnelling, diffusion or count of equivalent paths. Where two fragments meet, a constant is per site, and is to be multiplied by both coverages. The adsorbate's atoms vibrate harmonically on a rigid slab, with imaginary modes and those under 50 cm⁻¹ raised to that, which understates the entropy of what is loosely bound.", "°C": [200, 300, 400], "forward": {"rev-vdW-DF2_zero_point_change_to_the_top_eV": -0.14, "rev-vdW-DF2_prefactor_over_the_top_at_300_°C_per_s": "2.5e+12", "log10_rate_constant_per_s": {"rev-vdW-DF2": [7.7, 8.6, 9.2], "r²SCAN+rVV10": [7.5, 8.4, 9.0], "optB88-vdW": [7.1, 8.0, 8.7], "RPBE": [7.2, 8.1, 8.8], "range": [0.6, 0.6, 0.5], "range_without_RPBE": [0.6, 0.6, 0.5]}}, "backward": {"rev-vdW-DF2_zero_point_change_to_the_top_eV": -0.01, "rev-vdW-DF2_prefactor_over_the_top_at_300_°C_per_s": "5.3e+12", "log10_rate_constant_per_s": {"rev-vdW-DF2": [9.5, 10.1, 10.5], "r²SCAN+rVV10": [9.5, 10.1, 10.5], "optB88-vdW": [9.0, 9.6, 10.1], "RPBE": [8.8, 9.5, 10.0], "range": [0.7, 0.6, 0.5], "range_without_RPBE": [0.5, 0.5, 0.4]}}}, "in_rev-vdW-DF2": {"apart": {"Ti(N(CH3)2)*": "Ti to 4 Si and 2 Ti; C to 1 Ti; H to 1 Ti; N to 1 Ti", "Ti(CH3NCH2)*": "Ti to 4 Si and 2 Ti; N to 1 Ti", "H*": "H to 2 Ti"}, "along_the_path": {"before": {"eV_against_the_top_on_the_structures_mesh": -0.45, "parting_C2–H3_Å": 1.15, "bonded": "Ti to 3 Si and 2 Ti; N to 1 Ti"}, "top": {"eV_against_the_top_on_the_structures_mesh": 0.0, "parting_C2–H3_Å": 1.53, "bonded": "Ti to 3 Si and 2 Ti; N to 1 Ti"}, "after": {"eV_against_the_top_on_the_structures_mesh": -1.07, "parting_C2–H3_Å": 2.92, "bonded": "Ti to 3 Si and 2 Ti; H to 1 Ti; N to 1 Ti"}}, "at_the_top": {"bonds_to_the_slab_Å": {"Ti1–Si(s)": [2.52, 2.6, 2.64], "Ti1–Ti(s)": [2.92, 2.94], "N6–Ti(s)": [2.11]}, "own_bonds_Å": {"Ti1–C2": 2.23, "Ti1–H3": 1.81, "Ti1–N6": 2.1, "C2–N6": 1.42, "Ti1–C7": 2.63, "N6–C7": 1.46}, "bader_charge_e": 0.28, "bader_charges_e": {"Ti1": 1.16, "C2": 0.17, "N6": -1.17, "C7": 0.29}, "work_function_eV": {"clean": 4.38, "with_it": 3.6}, "d_band_centre_of_the_bonded_atoms_when_clean_eV": 0.95, "largest_move_of_a_slab_atom_Å": 0.21, "wavenumbers_cm-1": "1084i 91 111 134 167 183 225 231 269 400 465 505 555 903 925 1051 1061 1088 1170 1207 1375 1397 1419 1457 1604 2642 2925 2937 3015 3025", "structure_Å": "Ti1 0.00 0.00 1.46; C2 1.66 -0.99 2.57; H3 0.42 -1.68 1.98; H4 2.31 -1.78 2.18; H5 1.51 -1.07 3.66; N6 1.97 0.32 2.10; C7 1.59 1.35 3.06; H8 2.09 1.19 4.04; H9 1.82 2.35 2.68; H10 0.48 1.34 3.30; Si(s) 1.00 -1.10 -0.67; Si(s) -1.77 0.13 -0.50; Si(s) -0.13 2.04 -0.02; Ti(s) -1.12 -2.30 0.02; Ti(s) 2.45 0.84 0.12"}}, "run_times": ["a search for a fragment's poses with the learned potential PET-MAD (82 atoms): 446 s on 16 vCPUs (AMD EPYC).", "a search for a step's saddles with the learned potential PET-MAD (82 atoms): 510 s on 16 vCPUs (Intel Xeon).", "rev-vdW-DF2 search for a saddle and its ends in our DFT code, with the learned potential PET-MAD choosing the steps (82 atoms): 691 s on 16 vCPUs (Intel Xeon).", "rev-vdW-DF2 relaxation of a slab in our DFT code (72 atoms): 31 s on 16 vCPUs (AMD EPYC).", "rev-vdW-DF2 single point on a slab in our DFT code, with a search for lower electronic states, 3 runs (72 to 82 atoms): 14 to 351 s each on 16 vCPUs (AMD EPYC, Intel Xeon).", "r²SCAN+rVV10 single point on a slab in our DFT code, with a search for lower electronic states, 2 runs (72 to 82 atoms): 104 to 188 s each on 16 vCPUs (AMD EPYC, Intel Xeon).", "optB88-vdW single point on a slab in our DFT code, with a search for lower electronic states, 2 runs (72 to 82 atoms): 31 to 108 s each on 16 vCPUs (AMD EPYC, Intel Xeon).", "RPBE single point on a slab in our DFT code, with a search for lower electronic states, 2 runs (72 to 82 atoms): 40 to 88 s each on 16 vCPUs (Intel Xeon).", "searches for saddles and their ends with a learned potential, and not DFT (82 atoms): 7 s on one shared H100.", "rev-vdW-DF2 force constants of an adsorbate by finite differences in our DFT code, 2 runs (82 atoms): 295 to 618 s each on 16 vCPUs (AMD EPYC)."]}